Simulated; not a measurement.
{"formula": "YHf2Cu4Si4", "space_group": "Immm", "property": "Bader charges", "method": {"name": "r²SCAN, with Bader's analysis of the density", "program": "our DFT code", "known_error": "In our tests on over 100 crystals, our DFT code's and VASP's mean charges of an element differed by 0.01 e in the median, and by about 0.3 e at most, in perchlorates, where our DFT code's match a calculation with all the electrons."}, "notes": ["Sites are numbered by element in the order of the structure's list, and are given only where an element's atoms differ by 0.05 e or more.", "A Bader charge is not an oxidation state: in a salt it's usually smaller, and in an alloy it also counts how the atoms share the space.", "Our own script averages the atoms' charges, and gives any maximum of the density on a bond between two like atoms of a non-metal or metalloid to those atoms.", "Electrons between the atoms, as in an electride, count as an atom's unless the density has a maximum there.", "The values leave out spin–orbit coupling."], "structure": {"cell": {"a": 3.923, "b": 6.514, "c": 13.085}, "sites": [["Y", "2a", 0, 0, 0], ["Hf", "4j", 0.5, 0, 0.376], ["Cu", "8l", 0, 0.3071, 0.328], ["Si", "4h", 0, 0.1822, 0.5], ["Si", "4i", 0, 0, 0.2206]], "relaxed_in": "r²SCAN", "starting_structure": "a calculated one from the Open Quantum Materials Database"}, "values": {"mean_charges_e": {"Y": 1.59, "Hf": 1.59, "Cu": -0.37, "Si": -0.82}, "charges_of_unlike_sites_e": {"Si1": -1.09, "Si2": -0.56}, "mean_basin_volumes_Å3": {"Y": 14.6, "Hf": 13.9, "Cu": 13.5, "Si": 17.7}}, "ground_state": {"method": "r²SCAN", "program": "our DFT code", "energy_above_hull_meV_per_atom": 52, "magnetic_order": "none"}, "run_times": {"this_property": ["Our DFT code, r²SCAN single point with Bader charges (11 atoms, 540 k-points): 78 s on 4 vCPUs (Intel Xeon)."]}}